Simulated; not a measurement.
{"formula": "VNi2Pt2", "space_group": "C2/m", "property": "relaxed structure and formation energy", "method": {"name": "r²SCAN", "program": "dft", "known_error": "On magnetic metals in our tests, it missed measured formation enthalpies by 0.08 eV per atom and volumes by 2% on average. Its competing phases and elements may have used any of our builds. Put on one zero, their energies agreed within 0.13 meV per atom in nine of ten, but about one magnetic run in fifty ended in another state."}, "notes": ["A learned potential took the relaxation's first steps, and DFT finished it. No distortion of lower symmetry was looked for, except any that an order of spins or orbitals brings, so the crystal may be unstable against one.", "The values with spin–orbit coupling rest on a further run, with no atom moved and the spins started along c. All the others leave it out.", "The hull is built from a list of measured and predicted phases of these elements, in the same method. Most of those were relaxed by a learned potential and then loosely by DFT, which in a few left the potential's cell as it was.", "In our tests the cohesive energies of 22 transition metals missed by 0.4 eV per atom on average, and a compound carries its elements' errors in proportion.", "The states at the Fermi level are averaged over about 0.1 eV.", "The formation energy is relative to bcc V, ferromagnetic fcc Ni and fcc Pt.", "Our list of phases has no other structure of this formula, so none was compared."], "caution": "Some of these results are doubtful; see the notes after them.", "structure": {"cell": {"a": 8.368, "b": 3.678, "c": 5.855, "beta": 134.2}, "sites": [["V", "2a", 0, 0, 0], ["Ni", "4i", 0.2021, 0, 0.8136], ["Pt", "4i", 0.4076, 0, 0.6149]], "relaxed_in": "r²SCAN", "before_relaxation": {"source": "a calculated one from the Alexandria database", "space_group": "C2/m", "cell": {"a": 8.374, "b": 3.736, "c": 5.928, "beta": 134.37}, "sites": [["V", "2a", 0, 0, 0], ["Ni", "4i", 0.2011, 0, 0.8091], ["Pt", "4i", 0.4084, 0, 0.6167]]}}, "values": {"formation_energy_eV_per_atom": -0.331, "energy_above_hull_meV_per_atom": 68, "cohesive_energy_eV_per_atom": 5.4, "band_gap_eV": 0.0, "states_at_fermi_level_per_eV_per_atom": 1.03, "unenhanced_sommerfeld_coefficient_mJ_per_K2_per_mol_of_atoms": 2.43, "density_g_per_cm3": 14.36, "volume_Å3_per_atom": 12.92, "magnetic_order": "ferrimagnetic", "kind_of_order_is_decided_in_this_method": true, "net_moment_μB_per_formula_unit": 0.78, "formation_energy_with_spin_orbit_eV_per_atom": -0.33, "band_gap_with_spin_orbit_eV": 0.0, "states_at_fermi_level_with_spin_orbit_per_eV_per_atom": 1.05, "dimensions_of_bonding": 3, "is_polar": false, "nearest_neighbours_Å": {"Ni–Ni": 2.52, "Ni–Pt": 2.57, "V–Ni": 2.57}, "neighbours": {"V": "6 Ni (2 at 2.57 and 4 at 2.64 Å) and 6 Pt (4 at 2.58 and 2 at 2.73 Å) [cuboctahedron]", "Ni": "3 Ni (2 at 2.52 and 1 at 2.76 Å), 6 Pt at 2.57 to 2.70 Å and 3 V (1 at 2.57 and 2 at 2.64 Å) [cuboctahedron]", "Pt": "6 Ni at 2.57 to 2.70 Å, 3 V (2 at 2.58 and 1 at 2.73 Å) and 3 Pt (1 at 2.67 and 2 at 2.68 Å) [cuboctahedron]"}, "shortest_distances_of_other_pairs_Å": {"V–V": 3.68}, "lowest_mixture_of_other_formulas": [{"formula": "VNiPt2", "space_group": "Pmmn", "share_of_atoms": 0.8, "formation_energy_eV_per_atom": -0.498, "structure_is_from": "Alexandria"}, {"formula": "Ni", "share_of_atoms": 0.2}], "energy_above_that_mixture_meV_per_atom": 68}, "notes_on_the_results": {"notes": ["DFT often gives a metal weak moments that the real one lacks, so this one's may not be real."]}, "run_times": {"relaxation_and_ground_state": ["The learned potential PET-OMat, first guess at the structure, which DFT may not use (5 atoms): 13 s on 4 vCPUs (AMD EPYC).", "r²SCAN single point (5 atoms, 144 k-points, spin-polarised): 23 s on 4 vCPUs (AMD EPYC).", "r²SCAN single point, 8 runs (10 atoms, 384 k-points, spin-polarised, light settings): 66 s to 3.6 min each on 16 vCPUs (AMD EPYC), summing to 18 min.", "r²SCAN relaxation (5 atoms, 640 k-points, spin-polarised, 5 steps): 20 s on 16 vCPUs (AMD EPYC).", "r²SCAN single point, 4 runs (5 atoms, 768 k-points, light settings): from 12 s to 29 s (spin-polarised) on 4 vCPUs (AMD EPYC), summing to 87 s.", "r²SCAN single point, 3 runs (spin-polarised): from 11 s (5 atoms, 1,296 k-points) to 26 s (10 atoms, 384 k-points, light settings) on 16 vCPUs (AMD EPYC), summing to 61 s.", "r²SCAN single point with band energies (5 atoms, 1,296 k-points, bands at 814 k-points, spin-polarised): 21 s on 16 vCPUs (AMD EPYC).", "r²SCAN single point with density of states (5 atoms, 300 k-points, 2,400-point k-mesh for the density of states, spin-polarised): 11 s on 16 vCPUs (AMD EPYC).", "r²SCAN+SOC single point with density of states (5 atoms, 300 k-points, 2,400-point k-mesh for the density of states): 34 s on 16 vCPUs (AMD EPYC).", "Together these used 5.7 vCPU-hours."]}}